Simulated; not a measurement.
{"formula": "MgNi2As", "space_group": "Cmcm", "property": "Bader charges", "method": {"name": "r²SCAN, with Bader's analysis of the density", "program": "our DFT code", "known_error": "In our tests on over 100 crystals, our DFT code's and VASP's mean charges of an element differed by 0.01 e in the median, and by about 0.3 e at most, in perchlorates, where our DFT code's match a calculation with all the electrons."}, "notes": ["A Bader charge is not an oxidation state: in a salt it's usually smaller, and in an alloy it also counts how the atoms share the space.", "Our own script averages the atoms' charges, and gives any maximum of the density on a bond between two like atoms of a non-metal or metalloid to those atoms.", "Electrons between the atoms, as in an electride, count as an atom's unless the density has a maximum there."], "caution": "The crystal's structure or ground state is in some doubt; see the notes after the results.", "values": {"mean_charges_e": {"Mg": 1.62, "Ni": -0.44, "As": -0.74}, "mean_basin_volumes_Å3": {"Mg": 5.7, "Ni": 15.7, "As": 18.3}}, "structure": {"cell": {"a": 3.499, "b": 9.61, "c": 6.582}, "sites": [["Mg", "4c", 0, 0.0388, 0.25], ["Ni", "8f", 0, 0.3593, 0.056], ["As", "4c", 0, 0.7601, 0.25]], "relaxed_in": "r²SCAN", "starting_structure": "a calculated one from the Alexandria database"}, "ground_state": {"method": "r²SCAN", "program": "our DFT code", "energy_above_hull_meV_per_atom": 74, "magnetic_order": "none"}, "notes_on_the_results": {"notes": ["The remaining notes are on the crystal's structure and ground state.", "Another structure of this formula, one built by analogy with a form of MgNi₂P, in space group Pnma, lies 44 meV per atom below the crystal."]}, "run_times": {"this_property": ["Our DFT code, r²SCAN single point with Bader charges (8 atoms, 800 k-points): 55 s on 4 vCPUs (Intel Xeon)."]}}